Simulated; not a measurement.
{"formula": "RbZn2InBr6", "space_group": "C2/c", "property": "electric field gradients and quadrupole couplings", "method": {"name": "r²SCAN+rVV10", "program": "dft", "known_error": "In our tests on 74 crystals, 83 quadrupole couplings of various elements lay typically 10% from the measured ones, and within 25% four times in five, though small ones can be far off."}, "notes": ["The gradients are for atoms at rest. Vzz is the tensor's principal value of largest size. A coupling is the size of eQVzz/h, for the isotope's tabulated quadrupole moment Q (Stone, IAEA, INDC(NDS)-0833, 2021). A site's number counts its element's sites in the structure's order.", "Spin–orbit coupling is left out, which can move the gradients at and beside In. In our tests it moved some heavy elements' by next to nothing, and Bi's in Bi₂Se₃ by over half.", "The remaining notes are on the crystal's structure and ground state.", "The gap of a halide in r²SCAN+rVV10 is typically 25 to 35% too narrow, by our tests."], "caution": "The crystal's structure or ground state is in some doubt; see the notes after the results.", "values": {"sites": {"Rb": {"Vzz_1e21_V_per_m2": 2.34, "asymmetry": 0.11, "isotope": "87Rb", "quadrupole_coupling_size_MHz": 7.56, "highest_NQR_line_MHz": 3.79}, "Zn": {"Vzz_1e21_V_per_m2": 3.29, "asymmetry": 0.55, "isotope": "67Zn", "quadrupole_coupling_size_MHz": 9.7, "highest_NQR_line_MHz": 2.76}, "In": {"Vzz_1e21_V_per_m2": -4.96, "asymmetry": 0.56, "isotope": "115In", "quadrupole_coupling_size_MHz": 92.6, "highest_NQR_line_MHz": 15.0}, "Br1": {"Vzz_1e21_V_per_m2": 21.6, "asymmetry": 0.67, "Vzz_axis": "towards a neighbouring Zn", "isotope": "79Br", "quadrupole_coupling_size_MHz": 162, "highest_NQR_line_MHz": 86.6}, "Br2": {"Vzz_1e21_V_per_m2": 20.0, "asymmetry": 0.48, "Vzz_axis": "towards a neighbouring Zn", "isotope": "79Br", "quadrupole_coupling_size_MHz": 149, "highest_NQR_line_MHz": 77.5}, "Br3": {"Vzz_1e21_V_per_m2": -21.8, "asymmetry": 0.4, "Vzz_axis": "at 88° to its shortest bond (to Zn)", "isotope": "79Br", "quadrupole_coupling_size_MHz": 163, "highest_NQR_line_MHz": 83.6}}}, "structure": {"cell": {"a": 7.617, "b": 18.588, "c": 9.272, "beta": 82.31}, "sites": [["Rb", "4e", 0, 0.0866, 0.25], ["Zn", "8f", 0.1517, 0.3284, 0.4693], ["In", "4e", 0, 0.4868, 0.25], ["Br", "8f", 0.144, 0.3652, 0.0471], ["Br", "8f", 0.1749, 0.0641, 0.5706], ["Br", "8f", 0.2366, 0.2714, 0.6896]], "relaxed_in": "r²SCAN+rVV10", "starting_structure": "a calculated one from the Alexandria database"}, "ground_state": {"method": "r²SCAN+rVV10", "program": "dft", "energy_above_hull_meV_per_atom": 37, "magnetic_order": "none"}, "notes_on_the_results": {"notes": ["By Löwdin's projections, Br1's p orbital along the axis of Vzz holds 1.77 electrons, and the two across it 1.88 each on average; Br2's p orbital along the axis of Vzz holds 1.79 electrons, and the two across it 1.90 each on average; Br3's p orbital along the axis of Vzz holds 1.97 electrons, and the two across it 1.82 each on average. These counts move charge from anions to cations, so they compare only between sites with like neighbours, and to about 0.03 electron. In our tests an imbalance of under 0.2 electron followed the gradient poorly.", "The remaining notes are on the crystal's structure and ground state.", "The crystal's relaxation moved far from the starting structure."]}, "run_times": {"this_property": ["r²SCAN+rVV10 single point with electric field gradients (20 atoms, 60 k-points): 20 s on 16 vCPUs (Intel Xeon).", "r²SCAN+rVV10 single point (20 atoms, 60 k-points): 23 s on 16 vCPUs (Intel Xeon).", "Together these used 11 vCPU-minutes."]}}